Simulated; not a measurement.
{"formula": "(NH4)2Mg3(SO4)3(OH)2·2H2O", "space_group": "Cmc2_1", "property": "band gap under pressure", "method": {"name": "r²SCAN+rVV10, from cells of slightly less and more volume with the shape and atoms relaxed, at 0 K", "program": "dft", "known_error": "In our tests of r²SCAN on nine mostly stiff crystals without moments, the gap's dE/d ln V was on average 1.0 eV from the measured one and its dE/dP 7 meV per GPa, though a soft crystal's error per GPa can be many times that."}, "notes": ["Its molecules, chains or layers are only weakly bound to one another, so the modulus, and any slope per GPa, is rough.", "The remaining notes are on the crystal's structure and ground state.", "The gap in r²SCAN+rVV10 is typically 20 to 30% too narrow, by our tests."], "caution": "Some of these results are doubtful; see the notes after them.", "values": {"gap_slope_with_pressure_meV_per_GPa": 105, "gap_slope_with_log_volume_eV": -5.51, "least_direct_gap_slope_with_log_volume_eV": -5.51, "hydrostatic_bulk_modulus_GPa": 52.4}, "structure": {"cell": {"a": 17.955, "b": 7.447, "c": 9.773}, "sites": [["N", "8b", 0.1943, 0.0357, 0.0023], ["H", "4a", 0, 0.1958, 0.5068], ["H", "4a", 0, 0.473, 0.7565], ["H", "8b", 0.084, 0.1664, 0.7125], ["H", "8b", 0.1631, 0.2575, 0.7113], ["H", "8b", 0.1571, 0.0532, 0.5458], ["H", "8b", 0.219, 0.0207, 0.4177], ["H", "8b", 0.1677, 0.1528, 0.9777], ["H", "8b", 0.2354, 0.059, 0.0731], ["Mg", "4a", 0, 0.1984, 0.26], ["Mg", "8b", 0.085, 0.4602, 0.5432], ["S", "4a", 0, 0.1879, 0.939], ["S", "8b", 0.1725, 0.2994, 0.2694], ["O", "4a", 0, 0.0772, 0.8125], ["O", "4a", 0, 0.0707, 0.0606], ["O", "4a", 0, 0.3074, 0.4555], ["O", "4a", 0, 0.4531, 0.1753], ["O", "8b", 0.0672, 0.3026, 0.9363], ["O", "8b", 0.1136, 0.1605, 0.2592], ["O", "8b", 0.1189, 0.2325, 0.6549], ["O", "8b", 0.1605, 0.4091, 0.3931], ["O", "8b", 0.1711, 0.413, 0.1447], ["O", "8b", 0.2455, 0.209, 0.279]], "relaxed_in": "r²SCAN+rVV10", "starting_structure": "a measured one from the Crystallography Open Database"}, "ground_state": {"method": "r²SCAN+rVV10", "program": "dft", "energy_above_hull_meV_per_atom": 0, "band_gap_eV": 5.92, "magnetic_order": "none"}, "notes_on_the_results": {"notes": ["With 2% less and more volume (steps of 0.02 in ln V), and the shape and atoms relaxed, the pressure changes by +1.12 and −0.98 GPa, which is a bulk modulus of 52.4 GPa. Each 1% of volume changes a by 0.38%, b by 0.35% and c by 0.27%.", "The r²SCAN+rVV10 gap changes by +112 meV when squeezed and by −109 meV when stretched, so dE/d ln V is −5.51 eV and dE/dP is 105.1 meV per GPa.", "The gap stays direct, so the least direct gap has nearly the same slope.", "Its elastic constants didn't settle whether the structure is mechanically stable, and these results are for it with its symmetry kept."]}, "run_times": {"this_property": ["r²SCAN+rVV10 relaxation in a fixed cell, 6 runs (76 atoms, 72 k-points): from 38 s (2 steps) to 2.2 min (6 steps) on 16 vCPUs, summing to 7.0 min.", "r²SCAN+rVV10 single point with band energies, 3 runs (76 atoms, 3×3×3 k-mesh, bands at 24 k-points): 23 to 55 s each on 16 vCPUs, summing to 2.1 min.", "Together these used 2.4 vCPU-hours."]}}